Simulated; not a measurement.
{"formula": "NbPd2", "space_group": "Immm", "property": "lattice thermal conductivity", "of": {"temperature_K": 600}, "method": {"name": "the phonons' Boltzmann equation with three-phonon, four-phonon and isotope scattering but none by electrons, and wave-like tunnelling between branches, on forces from r²SCAN", "program": "The DFT code, phono3py 4.13 and FourPhonon 1.3, with our own scripts for the force constants", "known_error": "In our test on six metals, against the lattice's part in published calculations that have the electrons' scattering, three came within 15% and three were about 2 to 4 times too high, and four carbides and nitrides that we checked for their high values were 4 to 9 times too high."}, "notes": ["The conductivity is a mean over directions, for the perfect lattice as it is at 0 K, whether or not that survives to this temperature.", "The force constants were fitted to the forces in 114 randomly displaced supercells, without the long-range forces of Born charges, which need a gap.", "In r²SCAN the crystal has no gap, or one of under 0.1 eV. Heat that electrons carry, which is most of a good metal's, is left out, and so is their scattering of phonons. In our test, InAs, InSb and black phosphorus, whose calculated gaps are under 0.1 eV, came within 13% of their measured conductivities. Cu, TiC and θ-TaN came within 15% of the lattice's part in published calculations that have that scattering, but W was 4 times as high. Al was about 2 to 3.5 times as high as published even without it.", "The strongest bonds set the cubic forces' share, which says little of a loosely held atom.", "The carriers' medians are weighted by the heat that each mode carries, and that of the free path needn't be the product of the other two. These medians follow whichever modes still carry the heat, so more scattering can raise them.", "Branches are counted from the lowest at each wavevector.", "The phonons' mesh has 5,474 wavevectors, and a listed mode's share of the heat is that of all its equivalent wavevectors together. The modes nearest Γ also stand for the longer waves that the mesh misses, so their shares, and those of the lowest frequencies, depend on the mesh. The four-phonon rates are sampled at random, so the lifetime and share of a mode that is scattered mostly that way can be far off.", "Tunnelling between branches is in the conductivity, and is left out of the shares of the heat and of the medians. Tunnelling isn't calculated again for any figure in grains, with one isotope or without four-phonon scattering.", "The grains' walls are taken to scatter every phonon.", "The heat capacity and the diffusivity too are the vibrations' alone.", "The supercells' electrons are smeared by 0.2 eV, which weakens any anomaly that comes from the Fermi surface.", "Wavevectors q are in the reciprocal axes of the conventional cell."], "values": {"conductivity_W_per_m_K": 5.8, "conductivity_by_axis_W_per_m_K": {"a": 6.9, "b": 5.9, "c": 4.7}, "isotopically_pure_conductivity_W_per_m_K": 5.9, "conductivity_in_100_nm_grains_W_per_m_K": 5.0, "lattice_thermal_diffusivity_mm2_per_s": 2.2, "isochoric_heat_capacity_MJ_per_m3_K": 2.63, "heat_carriers": {"median_free_path_nm": 6.8, "median_speed_km_per_s": 2.1, "median_lifetime_ps": 3.5, "percent_of_heat_capacity_that_carries_half_the_heat": 8.4}, "frequency_below_which_heat_is_carried_cm-1": {"50%": 105, "90%": 167}, "percent_of_heat_by_frequency_cm-1": {"0 to 20": 4, "20 to 40": 9, "40 to 60": 9, "60 to 80": 10, "80 to 100": 14, "100 to 120": 15, "120 to 140": 14, "140 to 160": 12, "160 to 180": 8, "180 to 200": 3, "over 200": 2}, "percent_of_heat_by_branch": {"1": 21, "2": 20, "3": 26, "4": 9, "5": 8, "6": 8, "7 to 9": 7}, "modes_that_carry_the_most_heat": [{"branch": 3, "at": "q = (0, 1/17, 0)", "equivalent_wavevectors": 2, "frequency_cm-1": 25, "speed_km_per_s": 5.0, "lifetime_ps": 81, "percent_of_heat": 2.1}, {"branch": 3, "at": "q = (1/23, 0, 1/7)", "equivalent_wavevectors": 4, "frequency_cm-1": 38, "speed_km_per_s": 4.9, "lifetime_ps": 24, "percent_of_heat": 1.1}, {"branch": 3, "at": "q = (1/23, 1/17, 1/7)", "equivalent_wavevectors": 8, "frequency_cm-1": 50, "speed_km_per_s": 5.4, "lifetime_ps": 9.4, "percent_of_heat": 0.9}, {"branch": 3, "at": "q = (0, 0, 1/7)", "equivalent_wavevectors": 2, "frequency_cm-1": 32, "speed_km_per_s": 5.5, "lifetime_ps": 22, "percent_of_heat": 0.8}, {"branch": 3, "at": "q = (0, 1/17, 1/7)", "equivalent_wavevectors": 4, "frequency_cm-1": 44, "speed_km_per_s": 5.7, "lifetime_ps": 12, "percent_of_heat": 0.8}, {"branch": 3, "at": "q = (1/23, 1/17, 0)", "equivalent_wavevectors": 4, "frequency_cm-1": 41, "speed_km_per_s": 5.6, "lifetime_ps": 10, "percent_of_heat": 0.6}, {"branch": 3, "at": "q = (1/23, 0, 0)", "equivalent_wavevectors": 2, "frequency_cm-1": 27, "speed_km_per_s": 5.2, "lifetime_ps": 20, "percent_of_heat": 0.6}, {"branch": 1, "at": "q = (1/23, 1/17, 1/7)", "equivalent_wavevectors": 8, "frequency_cm-1": 20, "speed_km_per_s": 2.7, "lifetime_ps": 22, "percent_of_heat": 0.6}], "heat_capacity_weighted_anharmonic_linewidth_percent_of_frequency": 1.7, "cubic_forces_at_classical_thermal_displacements_percent_of_harmonic": 22, "four_phonon_percent_of_heat_carrying_phonons_scattering": 19, "tunnelling_percent_of_conductivity": 3}, "structure": {"cell": {"a": 2.827, "b": 3.93, "c": 8.41}, "sites": [["Nb", "2a", 0, 0, 0], ["Pd", "4i", 0, 0, 0.3336]], "relaxed_in": "r²SCAN", "starting_structure": "a calculated one from the Materials Project"}, "ground_state": {"method": "r²SCAN", "program": "dft", "energy_above_hull_meV_per_atom": 0, "magnetic_order": "none"}, "notes_on_the_results": {"notes": ["The conductivity would be 36% higher without four-phonon scattering, and 5% lower in the relaxation-time approximation.", "Our own correction for the longest sound waves, which phono3py's mesh samples poorly, gives 4% of the conductivity.", "A separate calculation of its harmonic spectrum, by frozen waves, found no imaginary mode at its own wavevectors."]}, "run_times": {"this_property": ["Drawing of randomly displaced supercells: 1 s on 4 vCPUs (Intel Xeon).", "r²SCAN single point, 104 runs: from 11 s (21 atoms, 45 k-points) to 90 s (30 atoms, 108 k-points) on 16 vCPUs, summing to 41 min.", "r²SCAN single point, 14 runs (18 atoms): from 27 s to 74 s (both of those: 60 k-points) on 4 vCPUs, summing to 12 min.", "phono3py and FourPhonon, phonon Boltzmann transport with three-phonon scattering and randomly sampled four-phonon processes, after a fit of force constants to given forces (3 atoms, 5,474 three-phonon q-points): 6.0 min on 16 vCPUs (AMD EPYC).", "Together these used 13 vCPU-hours."]}}